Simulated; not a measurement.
{"formula": "RbK2Cu2Cl6", "space_group": "C2/m", "property": "magnetic ordering temperature, exchange couplings and magnons", "method": {"name": "r²SCAN linear response, with a classical Monte Carlo", "program": "The DFT code and UppASD 6.0.2"}, "notes": ["These values belong to the calculated collinear order, which may well not be the real one, and another order would have others.", "The spins are turned slightly, with all the electrons free to relax, and the energy is mapped on E = −Σ J e·e over pairs of unit vectors, so a positive J favours parallel spins.", "The response leaves out the U with which the crystal was relaxed.", "The Curie–Weiss temperature is much rougher than an ordering temperature, and can have the wrong sign where couplings compete.", "A coupling's neighbours are the number of such pairs that an atom of its first site has, on average.", "The remaining notes are on the crystal's structure and ground state.", "r²SCAN+U+rVV10 can choose the wrong magnetic order, or give one to a crystal that really has none."], "caution": "Some of these results are doubtful; see the notes after them.", "structure": {"cell": {"a": 10.084, "b": 7.031, "c": 9.336, "beta": 106.61}, "sites": [["Rb", "2a", 0, 0, 0], ["K", "4i", 0.1848, 0, 0.6119], ["Cu", "4i", 0.4812, 0, 0.1762], ["Cl", "4i", 0.3159, 0, 0.9607], ["Cl", "8j", 0.0515, 0.2443, 0.3179]], "relaxed_in": "r²SCAN+U+rVV10 (U = 3 eV on Cu)", "starting_structure": "a calculated one from the Alexandria database"}, "values": {"curie_temperature_K": 12, "mean_field_temperature_K": 58, "curie_weiss_temperature_K": 58, "model_keeps_the_order": true, "magnon_bandwidth_meV": 126, "spin_wave_stiffness_meV_Å2": 34, "exchange_stiffness_pJ_per_m": 0.04, "mean_spins_with_what_they_induce_μB": {"Cu": 0.5}, "chief_couplings": [{"pair": "Cu–Cu", "distance_Å": 3.42, "neighbours": 1, "J_meV": 1.91}, {"pair": "Cu–Cu", "distance_Å": 5.95, "neighbours": 1, "J_meV": 0.12}, {"pair": "Cu–Cu", "distance_Å": 6.01, "neighbours": 2, "J_meV": 0.01}, {"pair": "Cu–Cu", "distance_Å": 7.03, "neighbours": 2, "J_meV": 6.87}, {"pair": "Cu–Cu", "distance_Å": 7.82, "neighbours": 2, "J_meV": -0.22}]}, "ground_state": {"method": "r²SCAN+U+rVV10", "program": "dft", "energy_above_hull_meV_per_atom": 74, "magnetic_order": "ferromagnetic", "kind_of_order_is_decided_in_this_method": false}, "notes_on_the_results": {"notes": ["An oxide or a halide without a gap is often a false metal, whose couplings can be far from the real crystal's.", "In this calculation it is a metal.", "All of one atom's couplings add up to: Cu +14.9 meV. The model fades them out between 12 and 24 Å, and each sum is of the faded ones, though the chief couplings are given whole.", "In the model this order is stable against every small turn, so no spiral, canting or other order lies lower.", "In one direction its order has next to no stiffness, since its layers or chains are hardly coupled or since couplings cancel, and a lone layer or chain of such spins never quite orders. So the Monte Carlo's figure is only an estimate: the temperature at which the order spreads across the finite sample that was simulated, or across one of its layers. Whether and where the real crystal orders would depend on its anisotropy and on quantum fluctuations, which are left out.", "The magnons are from linear spin-wave theory without anisotropy. Their stiffness is the geometric mean of three principal values that run from 1.9 to 1100 meV Å². The higher magnons would be broadened by the electrons' spin flips. The model holds these small moments at a fixed size, so its magnons may be far off.", "The response is on a k-mesh of 320 points, with a smearing of 0.1 eV.", "Moments this small change their size as they turn, which the model leaves out, so the temperatures may be wrong by a factor of two or more.", "A metal's distant couplings converge slowly. In our test on 142 metals of up to 16 atoms, by the force theorem, a k-mesh 1.5 times as fine, with the couplings faded out by 36 Å, changed the mean-field temperature by a median 1%. It changed those stiffnesses and magnon speeds that we would give as values by a median 3%, and one in ten by over 14%, and it reversed the order's stability against small turns in 9 of the metals.", "The remaining notes are on the crystal's structure and ground state.", "The magnetic order is undecided, since the lowest states are too close to rank with confidence.", "The ground state's Fermi level lies about 0.2 eV above a gap of about 0.5 eV, with 1 electron between them for every 11 atoms, and about 0.3 eV below a gap of about 3.5 eV, with 1 hole between them for every 11 atoms.", "The crystal comes out as a metal with its U, which suits insulators: a U favours moments, and an order of charges or orbitals that would open a gap can be missed."]}, "run_times": {"this_property": ["r²SCAN single point (11 atoms, 48 k-points, spin-polarised, light settings): 28 s on 4 vCPUs (Intel Xeon).", "r²SCAN single point with exchange couplings (11 atoms, 320 k-points, spin-polarised): 7.8 min on 16 vCPUs (Intel Xeon).", "UppASD, classical Heisenberg Monte Carlo temperature scan with the model's ground state and spin waves (2 spins and 357 couplings per cell, supercells of some thousands of spins): 91 s on 2 vCPUs (AMD EPYC).", "UppASD, classical Heisenberg Monte Carlo temperature scan with the model's ground state and spin waves, repeated with runs 16 times as long (2 spins and 357 couplings per cell, supercells of some thousands of spins): 7.4 min on 4 vCPUs (AMD EPYC).", "Together these used 2.6 vCPU-hours."]}}